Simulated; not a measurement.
{"formula": "NiTi3S6", "space_group": "P-31c", "property": "pair of antisites", "of": {"defect": "Ni and Ti on each other's sites", "charge": 0}, "method": {"name": "r²SCAN supercell, relaxed in a fixed cell", "program": "dft", "known_error": "It wasn't checked against measurement; in our tests larger cells changed it by up to 0.52 eV, and may change it by more where the two atoms aren't neighbours or leave their sites."}, "notes": ["Two nearby atoms of unlike elements, from among Ni and Ti, were exchanged in a ferrimagnetic supercell of 60 atoms that repeats every 10.2 Å, and all atoms were relaxed in the fixed cell.", "An element's sites are numbered in the order in which the structure lists them.", "The remaining notes are on the crystal's structure and ground state.", "Without a U, r²SCAN can turn an insulating sulfide or selenide with moments into a metal, as r²SCAN did GaV₄S₈ in our tests, though most such metals had no gap in HSE06 either.", "r²SCAN can give a metal moments that are too large, or that the real one lacks, and can choose the wrong order."], "values": {"energy_to_exchange_two_nearby_atoms_eV": 0.96}, "structure": {"cell": {"a": 5.899, "c": 11.382}, "sites": [["Ni", "2c", "1/3", "2/3", 0.25], ["Ti", "2b", 0, 0, 0], ["Ti", "4f", "1/3", "2/3", 0.5069], ["S", "12i", 0.0063, 0.337, 0.1262]], "relaxed_in": "r²SCAN", "starting_structure": "a calculated one from the Materials Project"}, "ground_state": {"method": "r²SCAN", "program": "dft", "energy_above_hull_meV_per_atom": 0, "magnetic_order": "ferrimagnetic"}, "notes_on_the_results": {"notes": ["The cheapest pair is Ni–Ti2 (2.92 Å), whose exchange takes 0.96 eV.", "The mean distance to the atoms that were nearest to each site goes from 2.40 to 2.43 Å with Ti on Ni's site (6 S) and from 2.44 to 2.41 Å with Ni on Ti2's site (6 S).", "The exchanged atoms' moments: Ti −0.5 μB, against −0.2 on its own site; Ni −1.3 μB, against +0.9 on its own site. Each is counted in a sphere whose size follows the atom's shortest bond, so part of a change can come from that. It changes the crystal's net moment by −3.76 μB.", "A learned potential (PET-OMat) gave DFT its first guesses, and found no other low minimum by pushing the atoms around this pair, leaving aside any in which it goes back. Also relaxed: Ni–Ti1 (4.44 Å), 0.09 eV higher."]}, "run_times": {"this_property": ["The learned potential PET-OMat, relaxations of a supercell with an antisite pair (60 atoms, 2 defect positions): 37 s on 16 vCPUs (AMD EPYC).", "r²SCAN relaxation in a fixed cell, 5 runs (60 atoms, 18 k-points, spin-polarised): from 61 s to 2.0 min (both of those: 5 steps) on 16 vCPUs (AMD EPYC), summing to 7.6 min.", "r²SCAN single point, 10 runs (spin-polarised): from 20 s (20 atoms, 54 k-points) to 7.4 min (60 atoms, 144 k-points) on 16 vCPUs (AMD EPYC), summing to 20 min.", "Together these used 7.5 vCPU-hours.", "Its runs, timed or not, include those on the perfect crystal."]}}